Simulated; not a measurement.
{"property": "binding energies and charge levels of a defect pair", "host": "silicon", "formula": "Si", "space_group": "Fd-3m", "defect": "Zn on a site of Si next to an interstitial Co", "symbol": "Zn_Si–Co_i", "method": "The defects' values and the gaps are calculated by DFT, and not measured. The main ones are the hybrid HSE06's, with r²SCAN's beside them where those were obtained. The program is the DFT code, a plane-wave PAW code, at 420 eV, with one mean-value k-point in each supercell. In every functional the cell is held at r²SCAN's lattice, and the host's sites and the distances between them are r²SCAN's. At each charge r²SCAN relaxed many starts in the small cell (sites, bonds made or broken, spins and random moves), and the best of those in the main cell. HSE06 then relaxed the best few at the charges that might be stable, with further starts where a carrier might settle on one atom. In the main cell the lowest states' energies add r²SCAN's change from that k-point to a 2×2×2 mesh. Charged cells have Kumagai and Oba's correction (Phys. Rev. B 89, 195205), by our own code, with the static permittivity. Band edges are the perfect crystal's in the same functional, a hybrid's from a coarse mesh plus r²SCAN's change to a fine one, and they aren't shifted to the measured gap. As a check of the size, r²SCAN's lowest structures were relaxed again in the large cell. There is no spin–orbit coupling, dispersion term or vibrational energy. Each run's spin is collinear and fixed. Open shells with no net spin were tried only on dangling bonds in a covalent crystal, or where some moments had turned over by themselves. Holes on separate anions were mostly tried only with parallel spins, so their net spin is undecided.", "known_error": "Against 60 measured levels of pairs, most of them in Si and none a deep one in an oxide, this method's HSE06 missed by 0.09 eV on average and by at most 0.42, so close levels or spins may be in the wrong order, and 14 of the 60 came out metastable or at or beyond a band's edge. Against 18 measured binding energies HSE06 missed by 0.21 eV on average and by at most 0.74, nearly always binding too strongly. Other functionals' values weren't checked against measurements. Levels in wide-gap oxides and nitrides are probably less sure, since they move with the share of exact exchange. The large cell moved about 95% of r²SCAN's levels and bindings by 0.09 eV or less, though it tends to move a layered host's further. Searching 61 defects again, with three times the random moves, found a lower state in HSE06 for 5 of them, by 0.2 to 0.5 eV, and at 7 of 183 stable charges.", "definitions": "The two parts are nearest neighbours of their kinds of site, and an interstitial lies beside its partner or on an atom beside it. A binding energy is the separate parts' energy less the pair's, so it's positive where they attract. At a fixed charge the parts share it in the cheapest way that their counted states allow, which may leave a hole (h⁺) or an electron (e⁻) to the crystal. At a given Fermi level each has its own stable charge, and electrons come and go at that level. A neutral defect is the lowest of its neutral state and its charged ones with their carriers given to the crystal, at the band's edge or self-trapped. Each charge has the lowest sites, shape and spin that were found for it, so a level may join states on unlike sites. Levels are thermodynamic. Stable charges, structures and unlabelled values are HSE06's. A level at or just beyond an edge is of a localised state, and may lie inside the real gap, above all where HSE06's is too narrow. Another functional's values are for the same charges, from its own valence band, and may lie outside its own gap. They're left out where no such state was obtained in it, or its lowest isn't counted. A state isn't counted if a carrier has over 30% of its weight spread on the far half of the atoms, so shallow, hydrogen-like levels are missing, and such a donor or acceptor shows as charged across the gap. Nor is one in which the host breaks down at an extreme charge, by joining its anions with more holes than the parts bring or by further atoms leaving their sites, though most that have a milder charge's shape do count, as do most pairs with v_O at +2. Such states weren't searched in full. A state's energy is its cell's less the perfect cell's, with its electrons exchanged at the valence band's top and no reservoir for its atoms. Its nearest atoms are in Å from its middle. An atom's moment is the spin in its share of the cell, which can be a neighbour's dangling bond's. A small v is a vacancy.", "notes_with_values_in_HSE06_unless_they_name_another_method": ["Some of these results are doubtful; see the notes after them."], "band_gap_eV": {"HSE06": 1.14, "r2SCAN": 0.77}, "binding_energies": {"at_fixed_charge": [{"reaction": "Zn_Si(0) + Co_i(+1) → Zn_Si–Co_i(+1)", "binding_eV": {"HSE06": 0.8, "r2SCAN": 0.84, "r2SCAN_in_the_large_cell": 0.86}}, {"reaction": "Zn_Si(-1) + Co_i(+1) → Zn_Si–Co_i(0)", "binding_eV": {"HSE06": 1.04, "r2SCAN": 1.08, "r2SCAN_in_the_large_cell": 1.09}}, {"reaction": "Zn_Si(-2) + Co_i(+1) → Zn_Si–Co_i(-1)", "binding_eV": {"HSE06": 1.29, "r2SCAN": 1.3, "r2SCAN_in_the_large_cell": 1.3}}], "by_fermi_level_in_HSE06": [{"fermi_level": "the valence band's top", "reaction": "Zn_Si(0) + Co_i(+1) → Zn_Si–Co_i(+1)", "binding_eV": {"HSE06": 0.8}}, {"fermi_level": "mid-gap", "reaction": "Zn_Si(-1) + Co_i(+1) + e⁻ → Zn_Si–Co_i(-1)", "binding_eV": {"HSE06": 1.24}}, {"fermi_level": "the conduction band's bottom", "reaction": "Zn_Si(-2) + Co_i(0) → Zn_Si–Co_i(-1) + e⁻", "binding_eV": {"HSE06": 1.24}}], "between_neutral_defects_in_HSE06": {"binding_eV": {"HSE06": 1.81}, "with_their_carriers_in_the_crystal": []}}, "stable_charges_in_HSE06": [1, 0, -1], "charge_transition_levels": [{"transition": "(+1/0)", "above_valence_band_eV": {"HSE06": 0.07, "r2SCAN": -0.06, "r2SCAN_in_the_large_cell": -0.04}, "below_conduction_band_in_HSE06_eV": 1.07}, {"transition": "(0/-1)", "above_valence_band_eV": {"HSE06": 0.37, "r2SCAN": 0.23, "r2SCAN_in_the_large_cell": 0.25}, "below_conduction_band_in_HSE06_eV": 0.77}], "parts_alone": {"Zn_Si": {"stable_charges_in_HSE06": [0, -1, -2], "charge_transition_levels": [{"transition": "(0/-1)", "above_valence_band_eV": {"HSE06": 0.32, "r2SCAN": 0.18, "r2SCAN_in_the_large_cell": 0.2}, "below_conduction_band_in_HSE06_eV": 0.83}, {"transition": "(-1/-2)", "above_valence_band_eV": {"HSE06": 0.63, "r2SCAN": 0.45, "r2SCAN_in_the_large_cell": 0.46}, "below_conduction_band_in_HSE06_eV": 0.52}], "levels_at_or_just_beyond_an_edge_in_HSE06": [{"transition": "(+1/0)", "above_valence_band_eV": {"HSE06": 0.01, "r2SCAN": -0.06, "r2SCAN_in_the_large_cell": -0.04}, "below_conduction_band_in_HSE06_eV": 1.14}]}, "Co_i": {"stable_charges_in_HSE06": [1, 0], "charge_transition_levels": [{"transition": "(+1/0)", "above_valence_band_eV": {"HSE06": 1.09, "r2SCAN": 0.53, "r2SCAN_in_the_large_cell": 0.53}, "below_conduction_band_in_HSE06_eV": 0.05}]}}, "states": [{"method": "HSE06, with r²SCAN's change to the finer mesh in its energy", "charge": 2, "stable_for_fermi_levels_eV": null, "net_spin_μB": 3, "structure": "One Zn lies on a 4-fold site of Si, with 4 Si at 2.33 to 2.55 Å and 1 Co at 2.44 Å. One Co lies between the sites, with 9 Si at 2.42 to 2.85 Å and 1 Zn at 2.44 Å. Those two atoms are 2.44 Å apart. Its largest moments, in μB, are 1.86 on Co and 0.10 on Si.", "energy_eV": {"HSE06": -7804.51}, "of_which_Kumagai_Oba_correction_eV": 0.412}, {"method": "HSE06, with r²SCAN's change to the finer mesh in its energy", "charge": 1, "stable_for_fermi_levels_eV": [0.0, 0.07], "net_spin_μB": 0, "structure": "One Zn lies on a 4-fold site of Si, with 4 Si at 2.29 to 2.55 Å and 1 Co at 2.40 Å. One Co lies between the sites, with 1 Zn at 2.40 Å and 9 Si at 2.49 to 2.85 Å. Those two atoms are 2.40 Å apart. Its largest moments, in μB, are 1.64 on Co, -0.23 on Si, -0.23 on Si, -0.18 on Zn and -0.15 on Si.", "energy_eV": {"HSE06": -7804.864}, "of_which_Kumagai_Oba_correction_eV": 0.143, "nearest_atoms": ["Zn 0.69 -0.71 -0.69", "Co -0.69 0.71 0.69", "Si 2.03 -1.98 -2.04", "Si 0.58 2.22 2.21", "Si -2.21 2.22 -0.58", "Si -0.88 -1.89 0.87", "Si -2.23 -0.59 2.23", "Si -0.87 0.88 -1.93", "Si 1.93 0.88 0.87", "Si -0.80 0.80 3.53", "Si -0.80 3.55 0.79", "Si -3.53 0.80 0.80"], "next_state_found": {"method": "HSE06, with r²SCAN's change to the finer mesh in its energy", "higher_by_eV": {"HSE06": 0.1}, "net_spin_μB": 2, "structure": "One Zn lies on a 4-fold site of Si, with 4 Si at 2.29 to 2.56 Å and 1 Co at 2.42 Å. One Co lies between the sites, with 9 Si at 2.38 to 2.93 Å and 1 Zn at 2.42 Å. Those two atoms are 2.42 Å apart. Its largest moments, in μB, are 1.85 on Co, -0.16 on Si and 0.10 on Si."}}, {"method": "HSE06, with r²SCAN's change to the finer mesh in its energy", "charge": 0, "stable_for_fermi_levels_eV": [0.07, 0.37], "net_spin_μB": 1, "structure": "One Co lies between the sites, with 1 Zn at 2.40 Å and 9 Si at 2.46 to 2.84 Å. One Zn lies on a 4-fold site of Si, with 4 Si at 2.29 to 2.60 Å and 1 Co at 2.40 Å. Those two atoms are 2.40 Å apart. Its largest moments, in μB, are 1.70 on Co and -0.24 on Si.", "energy_eV": {"HSE06": -7804.789}, "of_which_Kumagai_Oba_correction_eV": 0, "nearest_atoms": ["Co 0.72 0.63 -0.72", "Zn -0.72 -0.63 0.72", "Si -2.00 -2.04 2.00", "Si -1.92 0.77 -0.87", "Si 0.88 0.76 1.92", "Si 2.22 -0.62 -2.22", "Si 2.21 2.17 0.62", "Si -0.62 2.17 -2.21", "Si 0.87 -1.95 -0.86", "Si 3.53 0.77 -0.79", "Si 0.79 0.77 -3.53", "Si 0.79 3.47 -0.79"], "next_state_found": {"method": "HSE06, with r²SCAN's change to the finer mesh in its energy", "higher_by_eV": {"HSE06": 0.02}, "net_spin_μB": 3, "structure": "One Co lies between the sites, with 1 Zn at 2.38 Å and 9 Si at 2.39 to 2.97 Å. One Zn lies on a 4-fold site of Si, with 4 Si at 2.29 to 2.55 Å and 1 Co at 2.38 Å. Those two atoms are 2.38 Å apart. Its largest moments, in μB, are 2.00 on Co, 0.23 on Si and 0.12 on Zn."}}, {"method": "HSE06, with r²SCAN's change to the finer mesh in its energy", "charge": -1, "stable_for_fermi_levels_eV": [0.37, 1.14], "net_spin_μB": 2, "structure": "One Co lies between the sites, with 1 Zn at 2.40 Å and 9 Si at 2.48 to 2.78 Å. One Zn lies on a 4-fold site of Si, with 4 Si at 2.30 to 2.43 Å and 1 Co at 2.40 Å. Those two atoms are 2.40 Å apart. Its largest moments, in μB, are 1.79 on Co.", "energy_eV": {"HSE06": -7804.416}, "of_which_Kumagai_Oba_correction_eV": 0.045, "nearest_atoms": ["Co 0.69 0.69 -0.69", "Zn -0.69 -0.69 0.69", "Si -2.02 -2.02 2.02", "Si 0.77 0.77 1.96", "Si -1.96 0.77 -0.77", "Si 0.77 -1.96 -0.78", "Si 2.15 2.15 0.67", "Si -0.67 2.15 -2.16", "Si 2.16 -0.67 -2.16", "Si 0.75 3.47 -0.75", "Si 3.47 0.75 -0.75", "Si 0.75 0.75 -3.47"]}], "search": {"charges_tried": [-3, -2, -1, 0, 1, 2, 3, 4, 5], "r2SCAN_relaxations_in_the_small_cell": 484, "r2SCAN_relaxations_in_the_main_cell": 48, "HSE06_relaxations": 14}, "host_crystal": {"lattice": "relaxed in r²SCAN", "primitive_cell_Å": ["0.0000 2.7221 -2.7221", "-2.7221 -2.7221 0.0000", "0.0000 2.7221 2.7221"], "atoms_Å": ["Si -2.0415 0.6805 -2.0416", "Si -0.6805 2.0416 2.0416"], "static_permittivity_in_r2SCAN_xx_yy_zz": [11.7, 11.7, 11.7], "supercells": {"small": {"atoms": 64, "nearest_image_Å": 10.9}, "main": {"atoms": 216, "nearest_image_Å": 16.3, "matrix": [[-3, -6, -3], [-3, 0, 3], [-3, 0, -3]], "k_point": [0.23, -0.23, -0.25]}, "large": {"atoms": 512, "nearest_image_Å": 21.8}}}, "notes_on_the_results": {"notes_with_values_in_HSE06_unless_they_name_another_method": ["Zn_Si–Co_i(0) has another spin within 0.1 eV, so its spin is undecided.", "Zn_Si(+1) has another spin within 0.1 eV, so its spin is undecided.", "Co_i(0) has another spin within 0.1 eV, so its spin is undecided."]}, "run_times": ["search of many r²SCAN relaxations, four at a time, in the small cell, 13 runs (64 to 65 atoms): 520 to 2,027 s each on 16 vCPUs (AMD EPYC).", "r²SCAN relaxation, in the main cell, 49 runs: 70 to 492 s each on 8 vCPUs (AMD EPYC, Intel Xeon).", "HSE06 band edges, in the primitive cell (2 atoms): 7 s on 32 vCPUs (AMD EPYC).", "r²SCAN band edges, in the primitive cell, 2 runs (2 atoms): 6 to 14 s each on 32 vCPUs (AMD EPYC).", "HSE06 relaxation, in the main cell, 15 runs: 7 to 43 s each on one H100.", "r²SCAN single point, in the main cell on 2×2×2 k-points, 25 runs: 87 to 350 s each on 16 vCPUs (AMD EPYC).", "r²SCAN single point, in the main cell, 10 runs: 121 to 220 s each on 8 vCPUs (AMD EPYC).", "r²SCAN relaxation, in the large cell: 113 s on 32 vCPUs (AMD EPYC).", "r²SCAN relaxation, in the large cell, 3 runs: 17 to 20 s each on one H100."]}